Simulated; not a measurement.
{"formula": "CrRhGa2", "space_group": "Fm-3m", "property": "orbital make-up of the electronic states", "method": {"name": "r²SCAN, with Löwdin's projections of the states", "program": "our DFT code", "known_error": "In our tests on 61 crystals, our DFT code and VASP agreed within 0.05 eV on a centre and 1 point on a share nine times in ten, but another choice of orbitals often changes a share by 10 to 60% of itself, and typically moves a centre by 0.1 eV, or by 0.3 for an early metal's d and 0.7 for a metal's p."}, "notes": ["Our DFT code projects the states on free atoms' orbitals, made orthogonal by Löwdin's method, and our own script averages over energy, so counts and shares are approximate.", "A shell's centre is the mean energy of the middle 80% of its filled states, over all its element's atoms, and its marks are the means around their 10% and 90% points. Its count includes its share of the bonds, so a formally empty shell has one too.", "Energies are from the Fermi level, and states are counted down to −12 eV, or −17 for Cr 3d, Ga 4s and Ga 4p. A shell may have gaps between its marks, so its centre is a mean and needn't be a level. Weight in a distant band can pull a mark far out, and the centre too.", "Densities of states are of both spins, and are converged to about 5%, except beside narrow peaks and in dips. Those at the Fermi level are averaged over about 0.1 eV, so beside a steep edge they take in its tail.", "The rest of the states lies in shells that aren't named, such as most elements' outer s, or in no orbital, as between the atoms. Most metals' empty p shells aren't projected on, so their neighbours' counts and shares take in part of that weight.", "The remaining notes are on the crystal's structure and ground state.", "r²SCAN puts the magnetic metals Cr, Fe and Co too low in energy beside many of their compounds, so one that has been made can seem unstable, most of all where that element is among its competing phases.", "r²SCAN can give a metal moments that are too large, or that the real one lacks, and can choose the wrong order."], "structure": {"cell": {"a": 6.066}, "sites": [["Cr", "4a", 0, 0, 0], ["Rh", "4b", 0.5, 0.5, 0.5], ["Ga", "8c", 0.25, 0.25, 0.25]], "relaxed_in": "r²SCAN", "starting_structure": "a calculated one from the Alexandria database"}, "values": {"filled_shells": {"Cr 3d": {"electrons_per_atom": 5.1, "centre_eV": -2.6, "lower_mark_eV": -5.4, "upper_mark_eV": -1.2}, "Rh 4d": {"electrons_per_atom": 8.4, "centre_eV": -3.29, "lower_mark_eV": -5.6, "upper_mark_eV": -1.6}, "Ga 4s": {"electrons_per_atom": 1.0, "centre_eV": -7.96, "lower_mark_eV": -10.3, "upper_mark_eV": -3.7}, "Ga 4p": {"electrons_per_atom": 2.2, "centre_eV": -4.51, "lower_mark_eV": -8.7, "upper_mark_eV": -1.5}}, "states_at_the_fermi_level_per_eV_per_atom": 0.47, "mean_states_per_eV_per_atom_in_ranges_from_the_fermi_level": {"−1.5 to 0 eV": 0.3, "−0.3 to 0 eV": 0.26, "0 to 0.3 eV": 0.56, "0 to 1.5 eV": 0.64}, "shares_at_the_fermi_level_percent": {"Cr 3d": 38, "Rh 4d": 31, "Ga 4p": 20, "Ga 4s": 6, "the rest": 5}, "states_at_the_fermi_level_per_eV_per_atom_of_its_element": {"Cr 3d": 0.72, "Rh 4d": 0.58, "Ga 4s": 0.057, "Ga 4p": 0.18}}, "ground_state": {"method": "r²SCAN", "program": "our DFT code", "energy_above_hull_meV_per_atom": 37, "magnetic_order": "ferromagnetic"}, "notes_on_the_results": {"notes": ["Within 1.5 eV of the Fermi level the density of states, per eV and atom and averaged over about 0.1 eV, is highest (1.02) at +1.45 eV. Within 1.5 eV of the Fermi level it is lowest (0.21) at −0.35 eV."]}, "run_times": {"this_property": ["Our DFT code, r²SCAN single point with density of states (4 atoms, 10×10×10 k-mesh, 19×19×19 k-mesh for the density of states, spin-polarised): 22 s on 4 vCPUs (Intel Xeon)."]}}